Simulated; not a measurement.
{"formula": "La3Ir2", "space_group": "R-3", "property": "surface energy and work function", "of": {"face": "(1 0 -1 1)", "termination": "Ir, with La at 0.12 Å and La at 0.60 Å beneath it as cut"}, "method": {"name": "r²SCAN on a slab", "program": "dft", "known_error": "In our r²SCAN tests, work functions were 0.2 eV too low on average and up to 0.7 (37 faces of 16 crystals), and five elements' mean surface energies within 21% of measurement; compounds' are untested."}, "notes": ["The slab was started in the crystal's magnetic order, and no other was tried at the face.", "The surface stress is rough: in our test on one face of a metal, it went from 0.8 to 1.9 N/m with the mesh and the thickness.", "The cut breaks 17.6 La–La (3.59 to 4.01 Å), 14.1 La–Ir (2.96 to 3.28 Å) and 1.8 Ir–Ir (3.16 Å) bonds per nm², for the two new faces together.", "The slab is bare and stoichiometric. A learned potential (PET-OMat) chose its cut and starting positions, from which r²SCAN relaxed it. A reconstruction may have been missed, and no other thickness was tried.", "The values leave out spin–orbit coupling."], "values": {"surface_energy_J_per_m2": 0.77, "work_function_eV": 2.78, "tensile_surface_stress_averaged_over_directions_N_per_m": 0.2, "outer_atoms_move_out_from_slab_middle_A": {"Ir": -0.28}}, "structure": {"cell": {"a": 8.914, "c": 17.447}, "sites": [["La", "3a", 0, 0, 0], ["La", "6c", 0, 0, 0.1977], ["La", "18f", 0.0127, 0.2661, 0.5931], ["Ir", "18f", 0.0168, 0.6162, 0.5717]], "relaxed_in": "r²SCAN", "starting_structure": "a calculated one from the Materials Project", "slab": {"atoms": 30, "thickness_A": 14.1, "surface_cell": {"a": 7.77, "b": 7.77, "gamma": 110.0}}}, "ground_state": {"method": "r²SCAN", "program": "dft", "energy_above_hull_meV_per_atom": 10, "magnetic_order": "none"}, "run_times": {"this_property": ["The learned potential PET-OMat, first guess at the structure, which DFT may not use (15 atoms): 9 s on 4 vCPUs (AMD EPYC).", "The learned potential PET-OMat, screening and relaxations of candidate slabs, 3 runs (at most 96 atoms): from 44 s (1 face) to 4.8 min (15 faces) on 16 vCPUs, summing to 6.4 min.", "r²SCAN relaxation in a fixed cell, 3 runs (spin-polarised, cell with vacuum): from 2.5 min (30 atoms, 25 k-points, 6 steps) to 24 min (60 atoms, 15 k-points, 7 steps) on 16 vCPUs (AMD EPYC), summing to 31 min.", "r²SCAN relaxation in a fixed cell (75 atoms, 12 k-points, spin-polarised, cell with vacuum, 7 steps): 11 min on 32 vCPUs (AMD EPYC).", "r²SCAN single point, 10 runs: from 47 s (30 atoms, 49 k-points, cell with vacuum) to 21 min (75 atoms, 20 k-points, spin-polarised, cell with vacuum) on 16 vCPUs (AMD EPYC), summing to 65 min.", "Together these used 33 vCPU-hours.", "These runs were for 4 cuts of its faces together."]}}